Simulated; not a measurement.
{"formula": "TaNb2", "space_group": "I4/mmm", "property": "optical response and colour of a metal", "method": {"name": "r²SCAN", "program": "dft", "known_error": "In our tests on 21 metals, its reflectance near 633 nm missed the measured one by 4 percentage points in the median, but by 19 to 28 in copper, TiN and AuAl₂, and in an earlier test by 38 in VN."}, "notes": ["The spectrum is that of independent particles, without local fields or spin–orbit coupling. The free electrons' damping isn't calculated, but taken as 0.1 eV. The transitions between bands are smeared by 0.1 eV, and their lifetimes, which would smooth peaks and dips, are left out.", "A reflectance is a flat surface's at normal incidence, and the colour is that of its mirror reflection in daylight. They and ε are means over polarisations. The film is free-standing and has that mean ε, and the sunlight is AM1.5G. The sphere is far smaller than the wavelength, and a value for a range is a mean over photon energy. The dip is the lowest clear local minimum from 390 to 750 nm, and its place is only rough.", "The lowest plasmon is taken as the first energy at which ε₁ rises through zero with an ε₂ under 2, or under 5 if that zero is sharp. The strongest peak of energy loss can lie far higher. Over 8 eV ε₁ often grazes zero, so the plasmon can be many eV wide, and another zero could have counted. Its energy hasn't been tested against measurement."], "values": {"unscreened_plasma_energy_of_free_electrons_eV": 8.23, "least_unscreened_plasma_energy_over_polarisations_eV": 7.66, "polarisation_of_plasmon_and_onset": "none, as they are those of the mean ε", "lowest_plasmon_eV": 13.6, "interband_onset_eV": null, "reflectance_percent": {"450 nm": 52, "550 nm": 48, "633 nm": 50, "650 nm": 52}, "permittivity_at_633_nm": {"ε1": -2.2, "ε2": 13}, "dip_in_reflectance": {"wavelength_nm": 580, "reflectance_percent": 47}, "interband_ε2": {"0.5 eV": 35, "0.75 eV": 11, "1 eV": 8.2, "1.25 eV": 9.8, "1.5 eV": 11, "2 eV": 12, "3 eV": 20, "5 eV": 24}, "plasmonic_quality_−ε1/ε2_at_633_nm": 0.17, "colour_CIELAB": {"L*": 75, "a*": 2, "b*": -4, "C*": 4}, "sunlight_absorbed_by_an_opaque_piece_percent": 31, "daylight_through_a_10_nm_film_percent": 28, "width_of_hyperbolic_range_eV": 0.0, "absorption_of_a_small_sphere_in_water_um2_per_um3": {"400 to 700 nm": 14, "700 to 1350 nm": 4.4}, "mean_interband_ε2_from_800_to_2500_nm": 12}, "structure": {"cell": {"a": 3.301, "c": 9.917}, "sites": [["Ta", "2a", 0, 0, 0], ["Nb", "4e", 0, 0, 0.3318]], "relaxed_in": "r²SCAN", "starting_structure": "a calculated one from the Alexandria database"}, "ground_state": {"method": "r²SCAN", "program": "dft", "energy_above_hull_meV_per_atom": 4, "magnetic_order": "none"}, "notes_on_the_results": {"notes": ["The free electrons' plasma energy is 8.23 eV (8.5 across c and 7.7 along c). The mean ε₁ first rises through zero at 2.06 eV, but with an ε₂ of 14 that is too damped to count as a plasmon. The lowest zero that is sharp, or has little loss, is the plasmon at 13.60 eV.", "Up to 8 eV, the mean ε₂ of the transitions between bands has local peaks of 20 at 2.9 eV and 24 at 5.0 eV. It is already over 1 at 0.3 eV, the lowest energy that is looked at, so no onset is given. A clear window, in which it stays under 1 just above the plasmon, is looked for only where the plasmon lies under 5 eV.", "Between 0.5 and 5 eV, a small sphere of it in water absorbs with its most prominent peak at 4.00 eV, where its cross-section for each volume is 29 μm² per μm³ and ε is 0.76 + 13i. The sphere's plasmon needs ε₁ near −3.5 and a small ε₂.", "From 4.86 eV to 4.93 eV, ε₁ is negative for one polarisation and positive for another. But to count as hyperbolic it has to be larger in size than ε₂ in both, and no such range is 0.05 eV wide. Within that stretch it comes nearest at 4.89 eV, where ε is −1.5 + 24i across c and 1.8 + 25i along c."]}, "run_times": {"this_property": ["r²SCAN single point with independent-particle optics (3 atoms, 972 k-points, 32 empty bands): 3.6 min on 4 vCPUs (Intel Xeon 6975P-C)."]}}